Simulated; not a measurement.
{"formula": "ZnSeO3", "space_group": "Pnma", "property": "point defect", "of": {"defect": "O vacancy", "site": ["O", "8d", 0.1878, 0.0777, 0.3679]}, "method": {"name": "r²SCAN supercell at one k-point, searched from several starting structures in PBEsol, corrected for its size, and set against HSE06's band edges", "program": "VASP 6.6.1, with our DFT code for the band edges and the permittivity, and pydefect 0.10.1 for the correction", "known_error": "Seven anion vacancies' levels were 0.6 eV from measured ones on average; formation energies were 0.5 eV off for Schottky and Frenkel pairs, nearly all in halides, and a like calculation of neutral oxygen vacancies was 0.8 eV off."}, "notes": ["The remaining notes are on the crystal's structure and ground state.", "A real form can lie above another if it is made at high pressure or temperature. DFT can also misrank two forms, as r²SCAN puts rutile above anatase, and hcp Co above bcc.", "The gap in r²SCAN is typically 20 to 30% too narrow, by our tests."], "caution": "Some of these results are doubtful; see the notes after them.", "structure": {"cell": {"a": 5.929, "b": 7.661, "c": 5.046}, "sites": [["Zn", "4a", 0, 0, 0], ["Se", "4c", 0.0271, 0.25, 0.484], ["O", "4c", 0.0743, 0.25, 0.8203], ["O", "8d", 0.1878, 0.0777, 0.3679]], "relaxed_in": "r²SCAN", "starting_structure": "a calculated one from the Materials Project"}, "values": {"host_band_gap_eV": 5.18, "stable_charges": [2, 1, 0, -2], "further_charges_may_be_stable": true, "transition_levels": [{"charges": "+2/+1", "above_valence_band_eV": 1.6, "below_conduction_band_eV": 3.58}, {"charges": "+1/0", "above_valence_band_eV": 2.02, "below_conduction_band_eV": 3.15}, {"charges": "0/-2", "above_valence_band_eV": 3.31, "below_conduction_band_eV": 1.86}], "formation_energy_with_fermi_level_at_valence_band_top_eV": {"+2": -2.12, "+1": -0.52, "0": 1.5, "-1": 5.27, "-2": 8.13}, "formation_energy_with_fermi_level_in_mid_gap_eV": 1.5, "growth_for_these_energies": {"favours_the_defect": "most", "chemical_potentials_from_elements_at_0_K_eV": {"O": -1.24}, "in_equilibrium_with": ["elemental Se", "solid ZnO from the Materials Project"]}, "opposite_growth": {"chemical_potentials_from_elements_at_0_K_eV": {"O": -1.1}, "in_equilibrium_with": ["O₂ gas at 1000 K and 1 bar"], "adds_to_formation_energy_eV": 0.14}, "unpaired_electrons": {"+2": 0, "+1": 1, "0": 0, "-2": 0}, "capture_of_a_carrier": {"charge_before": -2, "captures": "hole", "zero_phonon_line_eV": 2.86, "relaxation_energy_eV": 1.29, "mean_phonon_energy_meV": 31, "huang_rhys_factor": 41.8, "classical_barrier_to_nonradiative_capture_eV": 0.48, "emission_peak_if_radiative_eV": 1.57, "emission_width_at_300_K_eV": 0.64}}, "ground_state": {"method": "r²SCAN", "program": "our DFT code", "energy_above_hull_meV_per_atom": 44, "magnetic_order": "none"}, "notes_on_the_results": {"notes": ["Charges from +2 to −4 were calculated, in a supercell of 80 atoms whose images lie 10.1 Å apart. There, at one mean-value k-point, away from Γ, VASP relaxed 21 defect structures with PBEsol, and then, with r²SCAN, the best at each charge that the defect held. A relaxation stops, often at its first step in the second functional, once it is predicted to gain under 4 meV more in the first or 8 meV in the second, and that gain is counted. One that runs out of steps may have up to 50 meV left. The size correction (after Kumagai and Oba) uses a static permittivity of 10 to 21 by axis. Of two sites it is on the one that is lowest at a charge of +2, by 0.95 eV in PBEsol. Its other charges were started only there, and on another site its levels may differ.", "Aligned by the mean electrostatic potential, HSE06's valence-band top lies 0.59 eV below r²SCAN's, and its conduction-band bottom 0.41 eV above r²SCAN's, whose gap is 4.18 eV with the supercell's settings. Unless it is said below, a deep level stays put while those edges move, so its depth changes by that edge's shift.", "The level (0/−2) takes more than one electron at once (negative U), and there the charge −1 lies 0.46 eV higher.", "At a charge of +2, its nearest Se (at first 1.73 Å away) moves about 0.7 Å outwards, and its nearest Zn (at first 2.06 Å away) moves about 0.3 Å outwards. At a charge of +1, with one unpaired electron and 52% of the atoms' spin on one Se, its nearest Se (at first 1.73 Å away) moves about 0.1 Å inwards, and its nearest Zn (at first 2.06 Å away) moves about 0.25 Å outwards. At a charge of 0, its nearest Se (at first 1.73 Å away) moves about 0.45 Å inwards, and its nearest Zn (at first 2.06 Å away) moves by under 0.05 Å on average. At a charge of −2, one O atom nearby moves 1.0 Å away from the site, and then has 2 Zn at 1.91 Å and 1 Se at 2.05 Å. At a charge of −4, one Se atom nearby moves 1.3 Å, into the empty site, and then has 3 Zn at 2.35 to 2.87 Å and 1 Se at 2.77 Å.", "At a charge of −2 the defect can capture a hole from the valence-band top, which frees 2.86 eV. The atoms then move, by 4.9 amu^½ Å in mass-weighted distance, and give 1.29 eV to phonons, so the emission peaks at 1.57 eV. Of that relaxation, 0.32 eV is the correction for the cell's size, mostly for the ions' polarisation beyond it. The motion and its forces are only those within the cell. By the forces that set off that motion, the phonons' mean energy is 31 meV, and so the Huang–Rhys factor is 42. That makes the band 0.47 eV wide at half its height in the cold, and 0.64 eV at 300 K. The two states' parabolas cross 0.48 eV up, which is the classical barrier to capture without light. Any error in HSE06's gap passes into these energies. This capture is at the level (−1/−2), 2.86 eV above the valence-band top and 2.32 eV below the conduction-band bottom. That isn't among the levels above, since the state at a charge of −1 misses being stable by 0.46 eV where it comes nearest. In that state, with one unpaired electron and 75% of the atoms' spin on one O and one Se, its nearest Se (at first 1.73 Å away) moves about 0.75 Å inwards, and its nearest Zn (at first 2.06 Å away) moves by under 0.05 Å on average. Stiff modes rule the phonons' mean energy, so the Huang–Rhys factor is a lower bound. The hole is taken from its band's edge, though by this method it first traps itself in this crystal, by 0.47 eV, which would lower the zero-phonon line by as much. In our tests in GaN, this method's emission peaks were 0.15 to 0.9 eV too low.", "At a charge of −4 the defect has more electrons than its kind usually holds. The extra electrons may be trapped on the host's atoms beside it, and no run shows whether they would be lower if trapped far away.", "A charge more negative than −2 would be unusual for this defect, and isn't counted. Whether a charge more negative than −2 is stable isn't known, since that turns on an energy that this method can't give.", "These numbers aren't settled, and are only for information. With the Fermi level at the valence-band top, the formation energy came out at 12.12 eV at a charge of −3 and 14.94 eV at −4. Counted from the valence-band top, the runs put the level (−2/−4) at 3.40 eV.", "O₂ is taken as no richer than at 1000 K and 1 bar, and all else is at 0 K. With the Fermi level less than 1.06 eV above the valence-band top, or less than 1.11 eV below the conduction-band bottom, its energy is below zero, so it would form until it had pushed the Fermi level back.", "At a charge of −4 it has in effect become Se on O's site beside a vacancy of Se. No barrier to that change was calculated, so a plain vacancy may persist, with other levels. Only the nearest neighbours are listed, so longer bonds may be left out. HSE06 often makes so wide a gap too narrow, by a few tenths of an eV or, in the widest, by over 2 eV, so levels may lie further from one edge or both than is given, and one just inside the true gap may be missed. The edges' error also passes into the formation energies of charged states, and of those with a shallow or localised carrier.", "The remaining notes are on the crystal's structure and ground state.", "The crystal lies 44 meV per atom above another structure of this formula, a measured one (COD 9017370) in space group Pbca."]}, "run_times": {"this_property": ["Our DFT code, r²SCAN single point (20 atoms, 54 k-points): 9 s on 4 vCPUs (Intel Xeon 6975P-C).", "Our DFT code, HSE06 single point with band energies (20 atoms, 24 k-points, bands at 3 k-points): 77 s on 16 vCPUs (Intel Xeon).", "Our DFT code, r²SCAN single point with band energies (20 atoms, 96 k-points, bands at 4 k-points): 12 s on 4 vCPUs (Intel Xeon).", "Our DFT code, r²SCAN DFPT Γ-point phonons, permittivity and Born charges with their ground state (20 atoms, 54 k-points, further k-points of its own for the field's response): 56 s on 16 vCPUs (AMD EPYC).", "pydefect, finite-size charge corrections, 25 runs: 2 to 5 s each on 4 vCPUs, summing to 81 s.", "Its runs, timed or not, include those on the perfect crystal, and any on an element, but not those behind its hull of competing phases."]}}